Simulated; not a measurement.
{"formula": "TlSi3BO8", "space_group": "P-1", "property": "electric field gradients and quadrupole couplings", "method": {"name": "r²SCAN", "program": "dft", "known_error": "In our tests on 74 crystals, 83 quadrupole couplings of various elements lay typically 10% from the measured ones, and within 25% four times in five, though small ones can be far off."}, "notes": ["The gradients are for atoms at rest. Vzz is the tensor's principal value of largest size. A coupling is the size of eQVzz/h, for the isotope's tabulated quadrupole moment Q (Stone, IAEA, INDC(NDS)-0833, 2021). A site's number counts its element's sites in the structure's order.", "Spin–orbit coupling is left out, which can move the gradients at and beside Tl. In our tests it moved some heavy elements' by next to nothing, and Bi's in Bi₂Se₃ by over half.", "We haven't compared a gradient at Tl with measurement, so the known error doesn't cover it.", "The remaining notes are on the crystal's structure and ground state.", "The gap in r²SCAN is typically 20 to 30% too narrow, by our tests.", "With spin–orbit coupling a gap in r²SCAN is usually too narrow, so it needn't be nearer the real one than the gap without."], "values": {"sites": {"Tl": {"Vzz_1e21_V_per_m2": 7.39, "asymmetry": 0.32}, "Si1": {"Vzz_1e21_V_per_m2": 2.07, "asymmetry": 0.68}, "Si2": {"Vzz_1e21_V_per_m2": -1.67, "asymmetry": 0.41}, "Si3": {"Vzz_1e21_V_per_m2": -2.25, "asymmetry": 0.77}, "B": {"Vzz_1e21_V_per_m2": -0.27, "asymmetry": 0.72, "Vzz_axis": "at 23° to its shortest bond (to O)", "isotope": "11B", "quadrupole_coupling_size_MHz": 0.264, "highest_NQR_line_MHz": 0.143}, "O1": {"Vzz_1e21_V_per_m2": 9.26, "asymmetry": 0.35, "isotope": "17O", "quadrupole_coupling_size_MHz": 5.73, "highest_NQR_line_MHz": 1.68}, "O2": {"Vzz_1e21_V_per_m2": 8.97, "asymmetry": 0.06, "isotope": "17O", "quadrupole_coupling_size_MHz": 5.55, "highest_NQR_line_MHz": 1.66}, "O3": {"Vzz_1e21_V_per_m2": 10.0, "asymmetry": 0.18, "isotope": "17O", "quadrupole_coupling_size_MHz": 6.19, "highest_NQR_line_MHz": 1.85}, "O4": {"Vzz_1e21_V_per_m2": 8.21, "asymmetry": 0.42, "isotope": "17O", "quadrupole_coupling_size_MHz": 5.08, "highest_NQR_line_MHz": 1.48}, "O5": {"Vzz_1e21_V_per_m2": 9.39, "asymmetry": 0.44, "isotope": "17O", "quadrupole_coupling_size_MHz": 5.81, "highest_NQR_line_MHz": 1.69}, "O6": {"Vzz_1e21_V_per_m2": 8.7, "asymmetry": 0.04, "isotope": "17O", "quadrupole_coupling_size_MHz": 5.38, "highest_NQR_line_MHz": 1.61}, "O7": {"Vzz_1e21_V_per_m2": 9.39, "asymmetry": 0.35, "isotope": "17O", "quadrupole_coupling_size_MHz": 5.81, "highest_NQR_line_MHz": 1.7}, "O8": {"Vzz_1e21_V_per_m2": 8.64, "asymmetry": 0.25, "isotope": "17O", "quadrupole_coupling_size_MHz": 5.35, "highest_NQR_line_MHz": 1.58}}}, "structure": {"cell": {"a": 6.912, "b": 7.548, "c": 7.694, "alpha": 109.59, "beta": 104.15, "gamma": 107.52}, "sites": [["Tl", "2i", 0.1741, 0.2872, 0.2931], ["Si", "2i", 0.2043, 0.8067, 0.2052], ["Si", "2i", 0.3202, 0.8521, 0.6216], ["Si", "2i", 0.3433, 0.5977, 0.8641], ["B", "2i", 0.2248, 0.1978, 0.8275], ["O", "2i", 0.0134, 0.1561, 0.8582], ["O", "2i", 0.2135, 0.6419, 0.0127], ["O", "2i", 0.2025, 0.0006, 0.6829], ["O", "2i", 0.2288, 0.7283, 0.3786], ["O", "2i", 0.2713, 0.3523, 0.7518], ["O", "2i", 0.2604, 0.669, 0.6915], ["O", "2i", 0.3956, 0.2669, 0.0229], ["O", "2i", 0.4134, 0.0289, 0.2921]], "relaxed_in": "r²SCAN", "starting_structure": "a guess, made by putting other elements into another crystal's structure, and relaxing or resizing it with learned potentials"}, "ground_state": {"method": "r²SCAN", "program": "dft", "energy_above_hull_meV_per_atom": 5, "magnetic_order": "none"}, "notes_on_the_results": {"notes": ["By Löwdin's projections, B's p orbital along the axis of Vzz holds 0.59 electrons, and the two across it 0.57 each on average. These counts move charge from anions to cations, so they compare only between sites with like neighbours, and to about 0.03 electron. In our tests an imbalance of under 0.2 electron followed the gradient poorly."]}, "run_times": {"this_property": ["r²SCAN single point with electric field gradients (26 atoms, 150 k-points): 16 s on 16 vCPUs (Intel Xeon).", "r²SCAN single point (26 atoms, 150 k-points): 29 s on 16 vCPUs (Intel Xeon).", "Together these used 12 vCPU-minutes."]}}